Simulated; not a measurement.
{"formula": "Ni2SnGe", "space_group": "P-6m2", "property": "orbital make-up of the electronic states", "method": {"name": "r²SCAN, with Löwdin's projections of the states", "program": "our DFT code", "known_error": "In our tests on 61 crystals, our DFT code and VASP agreed within 0.05 eV on a centre and 1 point on a share nine times in ten, but another choice of orbitals often changes a share by 10 to 60% of itself, and typically moves a centre by 0.1 eV, or by 0.3 for an early metal's d and 0.7 for a metal's p."}, "notes": ["Our DFT code projects the states on free atoms' orbitals, made orthogonal by Löwdin's method, and our own script averages over energy, so counts and shares are approximate.", "A shell's centre is the mean energy of the middle 80% of its filled states, over all its element's atoms, and its marks are the means around their 10% and 90% points. Its count includes its share of the bonds, so a formally empty shell has one too.", "Energies are from the Fermi level, and states are counted down to −12 eV, or −17 for Sn 5s, Sn 5p, Ge 4s and Ge 4p. A shell may have gaps between its marks, so its centre is a mean and needn't be a level. Weight in a distant band can pull a mark far out, and the centre too.", "Densities of states are of both spins, and are converged to about 5%, except beside narrow peaks and in dips. Those at the Fermi level are averaged over about 0.1 eV, so beside a steep edge they take in its tail.", "The rest of the states lies in shells that aren't named, such as most elements' outer s, or in no orbital, as between the atoms. Most metals' empty p shells aren't projected on, so their neighbours' counts and shares take in part of that weight.", "These states are calculated without spin–orbit coupling, which would split Sn 5p."], "values": {"filled_shells": {"Ni 3d": {"electrons_per_atom": 8.9, "centre_eV": -2.2, "lower_mark_eV": -3.7, "upper_mark_eV": -1.1}, "Sn 5s": {"electrons_per_atom": 1.5, "centre_eV": -7.6, "lower_mark_eV": -10.3, "upper_mark_eV": -3.2}, "Sn 5p": {"electrons_per_atom": 2.7, "centre_eV": -3.57, "lower_mark_eV": -8.0, "upper_mark_eV": -0.9}, "Ge 4s": {"electrons_per_atom": 1.6, "centre_eV": -8.65, "lower_mark_eV": -10.8, "upper_mark_eV": -3.8}, "Ge 4p": {"electrons_per_atom": 2.9, "centre_eV": -3.46, "lower_mark_eV": -7.1, "upper_mark_eV": -0.8}}, "states_at_the_fermi_level_per_eV_per_atom": 0.48, "mean_states_per_eV_per_atom_in_ranges_from_the_fermi_level": {"−1.5 to 0 eV": 0.81, "−0.3 to 0 eV": 0.5, "0 to 0.3 eV": 0.47, "0 to 1.5 eV": 0.36}, "shares_at_the_fermi_level_percent": {"Ni 3d": 52, "Ge 4p": 21, "Sn 5p": 17, "Sn 5s": 3, "Ge 4s": 3, "the rest": 5}, "states_at_the_fermi_level_per_eV_per_atom_of_its_element": {"Ni 3d": 0.49, "Sn 5s": 0.053, "Sn 5p": 0.32, "Ge 4s": 0.049, "Ge 4p": 0.41}}, "structure": {"cell": {"a": 3.777, "c": 4.99}, "sites": [["Ni", "2g", 0, 0, 0.263], ["Sn", "1c", "1/3", "2/3", 0], ["Ge", "1f", "2/3", "1/3", 0.5]], "relaxed_in": "r²SCAN", "starting_structure": "a calculated one from the Alexandria database"}, "ground_state": {"method": "r²SCAN", "program": "our DFT code", "energy_above_hull_meV_per_atom": 49, "magnetic_order": "none"}, "notes_on_the_results": {"notes": ["Within 1.5 eV of the Fermi level the density of states, per eV and atom and averaged over about 0.1 eV, is highest (2.00) at −1.35 eV. It stays above half of that from −2.78 to −1.18 eV, which reaches beyond those 1.5 eV. Within 1.5 eV of the Fermi level it is lowest (0.29) at +1.20 eV.", "The remaining notes are on the crystal's structure and ground state.", "Another structure of this formula, one from Alexandria in space group P2_1/c, lies 19 meV per atom below the crystal."]}, "run_times": {"this_property": ["Our DFT code, r²SCAN single point with density of states (4 atoms, 847 k-points, 5,200-point k-mesh for the density of states): 54 s on 4 vCPUs (Intel Xeon)."]}}